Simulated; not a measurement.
{"formula": "SnP2S6", "space_group": "R3", "property": "lattice thermal conductivity", "of": {"temperature_K": 600}, "method": {"name": "the phonons' Boltzmann equation with three-phonon, four-phonon and isotope scattering, and wave-like tunnelling between branches, on forces from r²SCAN+rVV10", "program": "The DFT code, phono3py 4.13 and FourPhonon 1.3, with our own scripts for the force constants", "known_error": "In our test of r²SCAN+rVV10 near 300 K on 14 crystals of layers or chains, and none of molecules, it was typically a factor of 1.4 from the measured value, and mostly too high."}, "notes": ["The crystal is taken as perfectly ordered, and any mixing of its elements on one kind of site, as in a solid solution, would usually lower the conductivity, and greatly if their masses differ widely.", "The conductivity is a mean over directions, for the perfect lattice as it is at 0 K, whether or not that survives to this temperature.", "The force constants were fitted to the forces in 158 randomly displaced supercells, with Born charges found by perturbation theory with r²SCAN.", "Across weak bonds the value is the least sure: in three layered crystals, other random supercells moved it by 11 to 24%, and the ratio of the best direction to the worst by up to 37%.", "The strongest bonds set the cubic forces' share, which says little of a loosely held atom.", "The carriers' medians are weighted by the heat that each mode carries, and that of the free path needn't be the product of the other two. These medians follow whichever modes still carry the heat, so more scattering can raise them.", "The carriers' speed along a direction is only its part that way, and the figures that name no direction are of the mean.", "Branches are counted from the lowest at each wavevector.", "The phonons' mesh has 1,089 wavevectors, and a listed mode's share of the heat is that of all its equivalent wavevectors together. The modes nearest Γ also stand for the longer waves that the mesh misses, so their shares, and those of the lowest frequencies, depend on the mesh.", "Tunnelling between branches is in the conductivity, and is left out of the shares of the heat and of the medians.", "An element's sites are numbered in the order in which the structure lists them.", "Wavevectors q are in the reciprocal axes of the conventional cell.", "The values leave out spin–orbit coupling.", "The remaining notes are on the crystal's structure and ground state.", "The gap in r²SCAN+rVV10 is typically 20 to 30% too narrow, by our tests."], "values": {"conductivity_W_per_m_K": 2.6, "conductivity_by_axis_W_per_m_K": {"a": 3.5, "b": 3.5, "c": 0.75}, "isotopically_pure_conductivity_W_per_m_K": 2.6, "conductivity_in_100_nm_grains_W_per_m_K": 1.8, "conductivity_by_axis_within_one_100_nm_grain_W_per_m_K": {"a": 2.4, "b": 2.4, "c": 0.52}, "frequency_below_which_heat_is_carried_in_100_nm_grains_cm-1": {"50%": 51, "90%": 88}, "percent_of_heat_by_the_lowest_three_branches_in_100_nm_grains": 92, "lattice_thermal_diffusivity_mm2_per_s": 1.5, "isochoric_heat_capacity_MJ_per_m3_K": 1.75, "heat_carriers": {"median_free_path_nm": 38, "median_speed_km_per_s": 2.9, "median_lifetime_ps": 11, "percent_of_heat_capacity_that_carries_half_the_heat": 0.73}, "heat_carriers_along_the_best_direction": {"median_speed_km_per_s": 2.3, "median_lifetime_ps": 11, "percent_of_heat_capacity_that_carries_half_the_heat": 0.46}, "heat_carriers_along_the_worst_direction": {"median_speed_km_per_s": 1.7, "median_lifetime_ps": 16, "percent_of_heat_capacity_that_carries_half_the_heat": 0.15}, "frequency_below_which_heat_is_carried_cm-1": {"50%": 40, "90%": 81}, "percent_of_heat_by_frequency_cm-1": {"0 to 20": 10, "20 to 30": 8, "30 to 40": 32, "40 to 50": 7, "50 to 60": 17, "60 to 70": 6, "70 to 80": 8, "80 to 90": 6, "90 to 100": 2, "over 100": 4}, "percent_of_heat_by_branch": {"1": 21, "2": 28, "3": 46, "4": 2, "5": 1, "6": 1, "7 to 27": 3}, "modes_that_carry_the_most_heat": [{"branch": 3, "at": "q = (1/11, 0, 0)", "equivalent_wavevectors": 6, "frequency_cm-1": 31, "speed_km_per_s": 5.2, "lifetime_ps": 36, "percent_of_heat": 7.8}, {"branch": 3, "at": "q = (1/11, 0, 1/3)", "equivalent_wavevectors": 6, "frequency_cm-1": 32, "speed_km_per_s": 4.9, "lifetime_ps": 29, "percent_of_heat": 4.9}, {"branch": 3, "at": "q = (0, 1/11, 1/3)", "equivalent_wavevectors": 6, "frequency_cm-1": 32, "speed_km_per_s": 4.9, "lifetime_ps": 26, "percent_of_heat": 4.5}, {"branch": 2, "at": "q = (1/11, 0, 0)", "equivalent_wavevectors": 6, "frequency_cm-1": 19, "speed_km_per_s": 3.1, "lifetime_ps": 54, "percent_of_heat": 4.4}, {"branch": 3, "at": "q = (1/11, 1/11, 0)", "equivalent_wavevectors": 6, "frequency_cm-1": 52, "speed_km_per_s": 4.6, "lifetime_ps": 14, "percent_of_heat": 1.8}, {"branch": 3, "at": "q = (1/11, 1/11, 1/3)", "equivalent_wavevectors": 6, "frequency_cm-1": 51, "speed_km_per_s": 4.5, "lifetime_ps": 13, "percent_of_heat": 1.6}, {"branch": 2, "at": "q = (1/11, 0, 1/3)", "equivalent_wavevectors": 6, "frequency_cm-1": 21, "speed_km_per_s": 2.7, "lifetime_ps": 28, "percent_of_heat": 1.5}, {"branch": 1, "at": "q = (1/11, 0, 1/3)", "equivalent_wavevectors": 6, "frequency_cm-1": 19, "speed_km_per_s": 2.5, "lifetime_ps": 31, "percent_of_heat": 1.4}], "heat_capacity_weighted_anharmonic_linewidth_percent_of_frequency": 2.9, "cubic_forces_at_classical_thermal_displacements_percent_of_harmonic": 22, "four_phonon_percent_of_heat_carrying_phonons_scattering": 13, "tunnelling_percent_of_conductivity": 5}, "structure": {"cell": {"a": 6.017, "c": 19.484}, "sites": [["Sn", "3a", 0, 0, 0], ["P", "3a", 0, 0, 0.2757], ["P", "3a", 0, 0, 0.3896], ["S", "9b", 0.0122, 0.3393, 0.0845], ["S", "9b", 0.0132, 0.676, 0.9148]], "relaxed_in": "r²SCAN+rVV10", "starting_structure": "a calculated one from the Materials Project"}, "ground_state": {"method": "r²SCAN+rVV10", "program": "dft", "energy_above_hull_meV_per_atom": 0, "magnetic_order": "none"}, "notes_on_the_results": {"notes": ["The conductivity would be 18% higher without four-phonon scattering, and 2% lower in the relaxation-time approximation.", "Our own correction for the longest sound waves, which phono3py's mesh samples poorly, gives 12% of the conductivity.", "The grains' walls are taken to scatter every phonon. The conductivity in grains includes 0.12 W/(m K) of tunnelling, which was calculated again with the walls' scattering added to the modes' widths. The values by axis within one grain include tunnelling.", "Tunnelling isn't calculated again for the mean values without four-phonon scattering and with one isotope of each element, but is held at 0.12 W/(m K).", "By the fitted force constants, the lowest optical mode at Γ is 96 cm⁻¹, with 89% of its kinetic energy on S (45% on S2 and 44% on S1); and the lowest mode of the waves that double the cell, at q = (0, 0, 3/2), is 27 cm⁻¹, moving the atoms mostly perpendicular to c, with 48% of its kinetic energy on S (24% on S1 and 24% on S2), 36% on Sn and 16% on P. Under 40 cm⁻¹ the fit can be off by tens of cm⁻¹, and can hide a weak instability. A mode can be low because its atoms are heavy, so these shares needn't show which atom is held most loosely.", "A separate calculation of its harmonic spectrum, by frozen waves, found no imaginary mode at its own wavevectors."]}, "run_times": {"this_property": ["Drawing of randomly displaced supercells: 2 s on 4 vCPUs (Intel Xeon).", "r²SCAN+rVV10 single point, 161 runs: from 9 s (27 atoms, 12 k-points) to 1.7 min (45 atoms, 12 k-points) on 4 vCPUs, summing to 57 min.", "r²SCAN+rVV10 single point (45 atoms, 18 k-points): 3 s on one H100 GPU.", "r²SCAN DFPT permittivity and Born charges with their ground state (9 atoms, 81 k-points, further k-points of its own for the field's response): 18 s on 4 vCPUs (AMD EPYC 9R45).", "phono3py and FourPhonon, phonon Boltzmann transport with three-phonon scattering and randomly sampled four-phonon processes, after a fit of force constants to given forces (9 atoms, 1,089 three-phonon q-points): 2.6 min on 16 vCPUs (Intel Xeon).", "Together these used 4.5 vCPU-hours and 3 s of an H100."]}}